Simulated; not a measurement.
{"material": "amorphous SiO₂/largely crystalline HfO₂ with an oxide layer of Te", "family": "dipole layers between amorphous silica and largely crystalline hafnia", "design": {"dopant": "Te", "codopant": null, "share": 50}, "added_cations_1e14_per_cm2": {"Te": 7.26}, "method": "Learned potentials made this structure. NEP89 quenched the two films, and PET-MAD relaxed them, and then, with every mass set to 25 u, melted the middle of the stack at 5000 K, held it at 3200 K for 4.5 ps, cooled it to 1400 K in 9 ps and then to 100 K, and relaxed it. r²SCAN at 500 eV (PAW, Γ point, dipole correction) then relaxed it for up to 12 steps, towards 0.12 eV/Å. Atoms tagged 0 stayed where the potentials put them, and those tagged 2 moved as one body. The undoped stacks' and crystalline oxides' values were calculated beforehand in the DFT code, with the same PAW files. A threshold shift is the vacuum step of a blank, which is the same stack with a layer of HfO₂, less this stack's.", "check_against_measurements": "This method missed its check: for six elements, differences between mean shifts were 0.32 V off, where 0.25 was allowed and predicting no change gives 0.44. That supports a large change's direction, and not its size. The other quantities are unchecked. No measured shift was compared for Te.", "limits": "There is no silicon channel, gate metal or fixed charge, and the layer was put at the interface by hand. The potentials have no explicit long-range electrostatics. PET-MAD's energies favour large dipoles more than r²SCAN's do, so it probably exaggerates differences between layers. The slab's free faces can set its gap. The melt's height is fixed by an assumed volume for each oxide, which the added thickness mostly repeats.", "note": "This is one small glass. Its step scatters from glass to glass by 0.6 to 1.2 V, depending on the layer, so only the mean of many is a prediction. A state's shares are as the DFT code divides it among the atoms, and another division would give other shares.", "zero_of_the_shifts": "The blank only adds HfO₂ to HfO₂, which should shift nothing, yet its vacuum step lies 0.26 ± 0.05 V from that of the stack with no layer, for an unknown cause. So the zero of these shifts is unsure by about that much, and those from the blank were mostly more negative than the measured ones.", "threshold_shift_of_all_cells_V": {"mean": -0.907, "standard_error": 0.072, "cells": 128, "mean_from_the_stack_with_no_layer": -0.642}, "r2SCAN": {"vacuum_step_hafnia_less_silica_eV": -0.99, "slab_gap_eV": 3.233, "highest_filled_state_shares": {"Si": 0.02, "O": 0.69, "Hf": 0.0, "Te": 0.29}, "lowest_empty_state_shares": {"Si": 0.0, "O": 0.45, "Hf": 0.02, "Te": 0.52}, "threshold_shift_V": -0.553, "largest_force_left_eV_per_angstrom": 0.09, "dopants": {"Te": {"effective_coordination_number": 3.26, "oxygen_bond_angstrom": 1.935, "share_of_its_oxygens_on_Si": 0.2, "share_of_its_oxygens_on_Hf": 0.35}}, "Si_O_Si_bridges": 46, "oxygens_on_one_Si": 4, "O_O_bonds": 0}, "structure_from_the_learned_potentials": {"cell_angstrom": [10.5, 10.5, 30.0], "elements": "Si O Si Si Si O O O O Si O O Si O O O O O Si O O Si O O Si Si O Si O Si O O O O Si O O Si O Si O O O Si Si O Si Si Si O Si O O O Si O O O O O O O O Si O O O O O Si O O Hf O Hf O O O O O O Hf O O O Hf Hf O Hf O O Hf Hf Hf O O Hf O Hf O O Hf Hf Hf O Hf O O O Hf O O Hf Hf Hf O O O O O O Hf O O Hf O O O O O O O O O O Hf O O Hf Hf O O O O Te O Te Te O O O O O O Te O Te O Te O O O Te Te O O O O", "tags": "000010011100010000011100110110011101101110000110110000111001101111001000221212122212212122222111211121122122221122122121122111222221111112111111111111111111111111111111", "positions_angstrom": [[8.664, 9.329, 6.21], [10.185, 8.838, 6.15], [7.684, 6.596, 6.064], [7.259, 2.282, 8.49], [7.856, 8.689, 11.573], [2.057, 10.131, 6.132], [5.978, 1.662, 7.696], [2.698, 5.406, 11.13], [4.551, 6.803, 12.35], [2.742, 2.365, 9.083], [9.453, 3.037, 5.217], [3.985, 9.291, 7.607], [4.941, 5.082, 6.237], [10.264, 10.49, 9.518], [10.035, 4.465, 7.466], [1.264, 8.725, 8.195], [8.048, 9.364, 7.731], [1.68, 3.224, 8.263], [7.469, 8.053, 8.53], [1.51, 10.244, 15.142], [3.708, 7.37, 9.747], [3.684, 10.077, 11.144], [6.226, 5.941, 5.72], [8.746, 0.332, 5.6], [5.24, 4.319, 9.138], [4.035, 6.253, 10.91], [8.416, 2.32, 7.374], [9.181, 0.73, 10.5], [4.116, 3.175, 9.317], [5.539, 1.998, 6.15], [4.389, 0.881, 5.88], [0.479, 6.246, 12.295], [0.268, 8.162, 10.561], [7.978, 1.496, 9.72], [3.386, 0.126, 6.921], [1.952, 2.068, 10.441], [0.443, 5.049, 9.866], [2.026, 5.938, 6.084], [8.397, 10.197, 11.468], [5.042, 8.208, 12.973], [6.731, 3.69, 9.071], [6.88, 1.986, 5.227], [7.811, 8.13, 5.462], [4.512, 8.522, 8.908], [0.859, 4.606, 8.38], [5.227, 8.148, 14.601], [1.052, 2.241, 11.772], [1.22, 8.806, 6.574], [1.124, 5.138, 11.335], [5.228, 5.294, 10.415], [9.922, 4.499, 5.837], [8.8, 5.603, 5.441], [1.813, 5.718, 7.685], [5.887, 7.891, 8.389], [10.485, 7.754, 12.095], [0.842, 3.794, 12.124], [6.446, 8.629, 12.33], [4.932, 5.23, 7.84], [3.539, 5.602, 5.618], [2.227, 9.842, 10.466], [1.833, 1.641, 13.03], [0.9, 5.006, 5.321], [4.801, 9.647, 10.053], [0.909, 9.334, 9.653], [7.826, 8.055, 10.084], [8.907, 7.813, 12.428], [4.967, 3.49, 5.926], [1.839, 7.519, 5.831], [5.92, 1.041, 13.743], [8.409, 1.913, 5.803], [7.998, 6.759, 7.678], [3.024, 1.074, 8.164], [6.113, 5.242, 23.257], [7.225, 3.492, 22.967], [4.41, 10.472, 20.686], [9.946, 10.49, 22.769], [4.554, 10.434, 16.137], [7.556, 1.743, 24.781], [8.554, 1.714, 20.928], [4.747, 1.74, 24.733], [9.945, 3.485, 22.765], [3.449, 10.49, 24.356], [5.764, 3.481, 19.163], [1.977, 10.489, 22.964], [7.227, 10.494, 22.968], [1.916, 8.648, 19.436], [0.862, 1.739, 23.246], [3.05, 3.525, 19.078], [0.863, 8.74, 23.249], [2.305, 8.741, 24.779], [2.304, 1.742, 24.772], [8.701, 3.49, 24.354], [0.863, 5.238, 23.247], [9.664, 3.481, 20.619], [8.238, 0.02, 19.068], [5.932, 6.961, 19.204], [6.114, 8.744, 23.255], [8.54, 8.679, 20.761], [9.724, 7.009, 20.611], [8.559, 5.319, 20.652], [4.697, 10.492, 22.773], [4.489, 6.96, 20.641], [1.844, 5.23, 19.522], [8.7, 10.492, 24.356], [7.558, 5.241, 24.783], [1.876, 1.811, 19.485], [9.999, 1.741, 24.726], [4.748, 5.241, 24.732], [1.975, 6.99, 22.965], [6.111, 1.743, 23.256], [1.627, 9.011, 17.357], [0.569, 5.239, 21.13], [3.45, 6.989, 24.357], [3.447, 3.49, 24.356], [9.641, 10.483, 20.633], [9.944, 6.989, 22.765], [4.747, 8.739, 24.729], [0.628, 6.941, 19.21], [2.304, 5.24, 24.778], [5.822, 5.205, 21.099], [5.849, 1.73, 21.104], [8.703, 6.99, 24.357], [7.557, 8.746, 24.783], [0.572, 1.706, 21.093], [4.426, 3.511, 20.676], [10.068, 8.266, 15.615], [4.696, 6.99, 22.772], [9.999, 5.238, 24.722], [4.696, 3.49, 22.774], [1.976, 3.492, 22.961], [9.999, 8.735, 24.725], [7.29, 5.207, 17.253], [3.354, 8.668, 20.918], [3.095, 6.94, 19.058], [3.329, 1.78, 20.932], [7.032, 8.809, 19.326], [8.479, 7.192, 18.682], [7.225, 6.993, 22.972], [7.091, 1.711, 19.468], [7.019, 5.123, 19.316], [8.209, 2.102, 14.615], [5.866, 8.775, 21.062], [3.278, 5.246, 20.945], [0.578, 3.515, 19.215], [1.281, 8.359, 14.947], [0.46, 0.083, 19.07], [4.916, 8.589, 16.456], [6.637, 2.725, 13.371], [6.624, 8.719, 17.112], [2.974, 10.474, 19.244], [0.588, 8.786, 21.055], [10.055, 1.672, 11.478], [10.084, 5.447, 16.872], [6.539, 3.921, 14.993], [0.652, 0.123, 16.95], [0.823, 8.704, 13.098], [7.84, 3.14, 16.201], [1.918, 1.477, 17.33], [8.692, 6.603, 16.776], [4.069, 1.058, 11.622], [4.116, 2.621, 15.685], [8.264, 3.369, 19.081], [4.477, 1.654, 17.155], [3.795, 1.475, 13.538], [5.719, 0.002, 19.121], [4.618, 3.169, 13.105], [3.843, 9.22, 12.547], [6.6, 1.908, 17.147]]}, "structure_after_r2SCAN": {"cell_angstrom": [10.5, 10.5, 30.0], "elements": "Si O Si Si Si O O O O Si O O Si O O O O O Si O O Si O O Si Si O Si O Si O O O O Si O O Si O Si O O O Si Si O Si Si Si O Si O O O Si O O O O O O O O Si O O O O O Si O O Hf O Hf O O O O O O Hf O O O Hf Hf O Hf O O Hf Hf Hf O O Hf O Hf O O Hf Hf Hf O Hf O O O Hf O O Hf Hf Hf O O O O O O Hf O O Hf O O O O O O O O O O Hf O O Hf Hf O O O O Te O Te Te O O O O O O Te O Te O Te O O O Te Te O O O O", "tags": "000010011100010000011100110110011101101110000110110000111001101111001000221212122212212122222111211121122122221122122121122111222221111112111111111111111111111111111111", "positions_angstrom": [[8.664, 9.329, 6.21], [10.185, 8.838, 6.15], [7.684, 6.596, 6.064], [7.259, 2.282, 8.49], [7.826, 8.69, 11.58], [2.057, 10.131, 6.132], [5.978, 1.662, 7.696], [2.671, 5.433, 11.134], [4.552, 6.797, 12.347], [2.74, 2.364, 9.084], [9.453, 3.037, 5.217], [3.985, 9.291, 7.607], [4.941, 5.082, 6.237], [10.24, 10.465, 9.518], [10.035, 4.465, 7.466], [1.264, 8.725, 8.195], [8.048, 9.364, 7.731], [1.68, 3.224, 8.263], [7.469, 8.053, 8.53], [1.26, 10.152, 15.224], [3.707, 7.372, 9.747], [3.666, 10.077, 11.13], [6.226, 5.941, 5.72], [8.746, 0.332, 5.6], [5.235, 4.317, 9.137], [4.022, 6.255, 10.912], [8.416, 2.32, 7.374], [9.162, 0.717, 10.496], [4.118, 3.167, 9.317], [5.539, 1.998, 6.15], [4.389, 0.881, 5.88], [0.412, 6.207, 12.29], [0.269, 8.146, 10.575], [7.957, 1.473, 9.71], [3.386, 0.126, 6.921], [1.947, 2.06, 10.436], [0.435, 5.025, 9.869], [2.026, 5.938, 6.084], [8.39, 10.191, 11.478], [5.007, 8.213, 12.97], [6.73, 3.692, 9.063], [6.88, 1.986, 5.227], [7.811, 8.13, 5.462], [4.512, 8.522, 8.908], [0.859, 4.606, 8.38], [5.139, 8.176, 14.601], [1.036, 2.225, 11.762], [1.22, 8.806, 6.574], [1.108, 5.123, 11.341], [5.209, 5.288, 10.417], [9.922, 4.499, 5.837], [8.8, 5.603, 5.441], [1.813, 5.718, 7.685], [5.887, 7.891, 8.389], [10.447, 7.725, 12.1], [0.866, 3.775, 12.137], [6.415, 8.649, 12.339], [4.932, 5.23, 7.84], [3.539, 5.602, 5.618], [2.211, 9.846, 10.451], [1.786, 1.576, 13.016], [0.9, 5.006, 5.321], [4.789, 9.656, 10.044], [0.893, 9.319, 9.658], [7.806, 8.067, 10.085], [8.865, 7.785, 12.411], [4.967, 3.49, 5.926], [1.839, 7.519, 5.831], [5.854, 1.131, 13.771], [8.409, 1.913, 5.803], [7.998, 6.759, 7.678], [3.024, 1.074, 8.164], [5.808, 5.115, 23.301], [6.92, 3.365, 23.01], [4.118, 10.345, 20.722], [9.641, 10.362, 22.813], [4.415, 10.412, 16.149], [7.251, 1.616, 24.824], [8.258, 1.592, 20.981], [4.442, 1.612, 24.776], [9.64, 3.358, 22.809], [3.144, 10.362, 24.399], [5.461, 3.35, 19.194], [1.672, 10.361, 23.007], [6.922, 10.367, 23.011], [1.628, 8.528, 19.481], [0.557, 1.612, 23.29], [2.761, 3.404, 19.127], [0.558, 8.612, 23.292], [2.0, 8.613, 24.822], [1.999, 1.615, 24.816], [8.396, 3.362, 24.397], [0.558, 5.111, 23.291], [9.382, 3.365, 20.664], [7.964, -0.096, 19.114], [5.676, 6.833, 19.261], [5.809, 8.616, 23.299], [8.243, 8.556, 20.816], [9.442, 6.898, 20.651], [8.27, 5.224, 20.664], [4.392, 10.365, 22.816], [4.204, 6.844, 20.681], [1.566, 5.107, 19.57], [8.396, 10.364, 24.399], [7.253, 5.113, 24.827], [1.587, 1.685, 19.519], [9.694, 1.613, 24.769], [4.443, 5.114, 24.775], [1.67, 6.862, 23.009], [5.806, 1.615, 23.3], [1.294, 8.881, 17.396], [0.273, 5.108, 21.17], [3.145, 6.861, 24.401], [3.142, 3.362, 24.4], [9.353, 10.361, 20.68], [9.639, 6.861, 22.809], [4.442, 8.612, 24.772], [0.352, 6.808, 19.254], [1.999, 5.112, 24.821], [5.528, 5.068, 21.139], [5.552, 1.61, 21.145], [8.398, 6.862, 24.4], [7.252, 8.618, 24.826], [0.276, 1.585, 21.126], [4.126, 3.381, 20.721], [9.821, 8.116, 15.533], [4.391, 6.863, 22.816], [9.694, 5.11, 24.766], [4.391, 3.362, 22.817], [1.671, 3.364, 23.004], [9.694, 8.608, 24.768], [7.018, 5.128, 17.316], [3.054, 8.54, 20.965], [2.831, 6.825, 19.093], [3.031, 1.649, 20.967], [6.756, 8.691, 19.373], [8.246, 7.166, 18.672], [6.92, 6.866, 23.016], [6.813, 1.582, 19.526], [6.714, 4.98, 19.377], [8.07, 2.255, 14.616], [5.566, 8.651, 21.098], [2.988, 5.13, 20.992], [0.282, 3.399, 19.254], [1.068, 8.27, 15.018], [0.177, -0.056, 19.117], [4.683, 8.564, 16.424], [6.494, 2.844, 13.422], [6.345, 8.611, 17.169], [2.695, 10.341, 19.278], [0.293, 8.662, 21.093], [10.034, 1.688, 11.443], [9.71, 5.356, 16.806], [6.313, 3.921, 15.095], [0.352, 0.016, 16.999], [0.771, 8.645, 13.137], [7.643, 3.152, 16.271], [1.583, 1.371, 17.383], [8.368, 6.557, 16.786], [4.048, 1.054, 11.627], [3.865, 2.584, 15.719], [7.972, 3.25, 19.14], [4.307, 1.624, 17.16], [3.733, 1.448, 13.531], [5.441, -0.114, 19.161], [4.459, 3.18, 13.143], [3.808, 9.205, 12.518], [6.365, 1.872, 17.148]]}, "run_times": ["melt and quench of 2 cells with the learned potential PET-MAD, 64 runs (168 atoms): 2,813 to 6,024 s each on 4 vCPUs (AMD EPYC, Intel Xeon).", "r²SCAN relaxation, 128 runs (168 atoms): 122 to 810 s each on 16 vCPUs (AMD EPYC, Intel Xeon).", "HSE06 single point, 4 runs (168 atoms): 427 to 714 s each on 16 vCPUs (AMD EPYC, Intel Xeon)."]}